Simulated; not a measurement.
{"step": "CHC* → CH* + C*", "face": "CoSi₂(110)", "about": "Part of a network of reactions for the thermal atomic layer deposition of CoSi2 on itself. The slab was cut from the crystal at rev-vdW-DF2's lattice (a = 5.349 Å), and is 7.6 Å thick, with its lowest 60% of atoms held and Co and Si outermost. In rev-vdW-DF2 its surface energy is 16% above that of the lowest face that was tried, (111), at chemical potentials midway between those of the film's equilibria with its two neighbouring solids. In rev-vdW-DF2's tests of this slab with Cl, CO and an adatom, a finer k-mesh than the energies' moved an energy of adsorption by up to 0.03 eV (1.8%), a wider cell (where the site was the same) by 0.02 eV (1.3%), and more held layers by 0.03 eV (1.8%), where the percentages are of those energies' mean size.", "method": "Plane-wave PAW DFT in our DFT code. rev-vdW-DF2 made the structures and vibrations, from starts that learned potentials proposed, and r²SCAN+rVV10, optB88-vdW and RPBE are single points on those structures. optB88-vdW is close kin to rev-vdW-DF2, so their agreement shows little, and RPBE has no dispersion, so it binds large fragments too weakly. A star marks what is adsorbed. Each fragment is alone in its cell on a clean face, where a film that grows is crowded and rough. Energies are electronic, with no zero-point energy unless they say so. The slab is Co30Si60, with its lowest 54 atoms held, in a cell of 1.21 nm² by 22.5 Å, with a dipole correction. Its k-mesh is 2×2 shifted for structures and 3×3 shifted for energies, which are extrapolated from a Gaussian smearing of 0.2 eV. Each energy had a search for lower electronic states. rev-vdW-DF2's also tested for a magnet, and the other methods have spin only where it found one. Wavenumbers are with the slab held still, so by the reduced mass the stretch of a bond to one of its atoms is too low, by up to about half where that atom is much the lighter. Reactants and products are each at their lowest found, and apart, from runs that aren't among those timed here. Atoms count as bonded within 1.22 times the sum of their covalent radii plus 0.1 Å, and hollows of different stacking aren't told apart.", "search": "The learned potential PET-MAD began 18 scans and 40 guesses with the bonds half made, and refined the lowest, which it also tried at 24 other places. Another learned potential climbed from 32 copies of the lowest tops. DFT tried 4 of the lowest paths, and a lower one may exist. Moves between sites and conformers are taken to be faster than the step. One calculator jumped between all these structures, which is the likely cause of any warning on its trajectory's energy.", "known_errors": ["Against 15 barriers of small molecules on Ru, Rh, Ir and NiAl, derived from measurements (three are those of functionals that match molecular beams, one of them RPBE), the mean absolute error was 0.41 eV (46% of the mean size) in rev-vdW-DF2, 0.50 (55%) in r²SCAN+rVV10, 0.35 (39%) in optB88-vdW and 0.16 (18%) in RPBE. On average rev-vdW-DF2 put the 7 from the gas 0.56 eV (77%) too low, the 5 splittings on the surface 0.29 eV (31%) too low and the 3 recombinations 0.28 eV (22%) too high. In rev-vdW-DF2, 29 differences between them of over 0.2 eV (0.87 on average) were 58% off, and 86% had the right sign. So rev-vdW-DF2 missed our pass mark (0.2 eV and 25%, with differences under 50% off and 85% right in sign). RPBE met it. Trends between faces are barely tested. No measured case had a halogen, a precursor or a large ligand, or was on Mo or a silicide.", "A random 162 steps were searched again on PET-MAD alone, about three times as hard and from another seed. In rev-vdW-DF2 its top was over 0.1 eV lower (about 14% of a typical barrier) in 24, and that much higher in 11. Only 10 of the lower ones were converged saddles that lead to the products, and those were at most 0.5 eV lower.", "As a test of the program alone, VASP made r²SCAN+rVV10 single points on the same structures for 1099 steps of smaller fragments without spin. Its barriers differed from our DFT code's by a mean 0.004 eV (0.6% of their mean size), and by at most 0.03."], "outcome": "The top is a saddle that was converged on DFT's forces, with a negative curvature along its mode. DFT relaxations from its two sides gave the structures before and after it. Those could stop at 0.05 eV/Å, so either may be a shelf and no true minimum.", "top_above_the_reactants_eV": {"rev-vdW-DF2": 1.7, "r²SCAN+rVV10": 1.88, "optB88-vdW": 1.59, "RPBE": 1.79, "range": "0.29 eV, 17% of their mean size (0.29 eV without RPBE)"}, "reaction_energy_eV": {"rev-vdW-DF2": 0.16, "r²SCAN+rVV10": -0.05, "optB88-vdW": 0.16, "RPBE": 0.08, "range": "0.21 eV, 187% of their mean size (0.21 eV without RPBE)", "signs": "differ"}, "rates": {"about": "By transition-state theory, at kT/h over the highest in free energy of the top and the two sides, with no tunnelling, diffusion or count of equivalent paths. Where two fragments meet, a constant is per site, and is to be multiplied by both coverages. The adsorbate's atoms vibrate harmonically on a rigid slab, with imaginary modes and those under 50 cm⁻¹ raised to that, which understates the entropy of what is loosely bound.", "°C": [200, 300, 400], "forward": {"rev-vdW-DF2_zero_point_change_to_the_top_eV": -0.05, "rev-vdW-DF2_prefactor_over_the_top_at_300_°C_per_s": "5.9e+12", "log10_rate_constant_per_s": {"rev-vdW-DF2": [-4.8, -1.7, 0.5], "r²SCAN+rVV10": [-6.7, -3.3, -0.8], "optB88-vdW": [-3.6, -0.7, 1.3], "RPBE": [-5.7, -2.5, -0.2], "range": [3.1, 2.6, 2.1], "range_without_RPBE": [3.1, 2.6, 2.1]}}, "backward": {"rev-vdW-DF2_zero_point_change_to_the_top_eV": -0.04, "rev-vdW-DF2_prefactor_over_the_top_at_300_°C_per_s": "1.3e+13", "log10_rate_constant_per_s": {"rev-vdW-DF2": [-2.9, 0.0, 2.0], "r²SCAN+rVV10": [-7.1, -3.5, -1.0], "optB88-vdW": [-1.8, 0.9, 2.8], "RPBE": [-4.7, -1.5, 0.7], "range": [5.3, 4.4, 3.8], "range_without_RPBE": [5.3, 4.4, 3.8]}}}, "in_rev-vdW-DF2": {"apart": {"CHC*": "C to 1 Co and 1 Si (×2)", "CH*": "C to 2 Co and 2 Si", "C*": "C to 2 Co and 2 Si"}, "along_the_path": {"before": {"eV_against_the_top_on_the_structures_mesh": -1.27, "parting_C1–C2_Å": 1.53, "bonded": "C to 2 Si (×2)"}, "top": {"eV_against_the_top_on_the_structures_mesh": 0.0, "parting_C1–C2_Å": 2.72, "bonded": "C to 1 Co and 2 Si; C to 2 Si"}, "after": {"eV_against_the_top_on_the_structures_mesh": -0.27, "parting_C1–C2_Å": 3.91, "bonded": "C to 1 Co and 2 Si; C to 2 Si"}}, "at_the_top": {"bonds_to_the_slab_Å": {"C1–Si(s)": [1.77, 1.77], "C1–Co(s)": [2.1], "C2–Si(s)": [1.85, 1.85]}, "own_bonds_Å": {"C2–H3": 1.09}, "bader_charge_e": -3.18, "bader_charges_e": {"C1": -1.76, "C2": -1.5, "H3": 0.08}, "work_function_eV": {"clean": 5.09, "with_it": 5.04}, "d_band_centre_of_the_bonded_atoms_when_clean_eV": -1.46, "largest_move_of_a_slab_atom_Å": 0.36, "wavenumbers_cm-1": "173i 277 333 553 570 607 875 958 3064", "structure_Å": "C1 0.00 0.00 0.33; C2 0.88 -2.47 1.07; H3 0.78 -2.18 2.13; Co(s) -0.11 0.33 -1.74; Si(s) -1.73 -0.14 -0.01; Si(s) 1.45 0.96 0.00; Si(s) -0.26 -3.45 0.01; Si(s) 2.38 -2.54 0.00"}}, "run_times": ["a search for a fragment's poses with the learned potential PET-MAD (93 atoms): 199 s on 16 vCPUs (AMD EPYC).", "a search for a step's saddles with the learned potential PET-MAD (93 atoms): 1,342 s on 16 vCPUs (Intel Xeon).", "rev-vdW-DF2 search for a saddle and its ends in our DFT code, with the learned potential PET-MAD choosing the steps, 2 runs (93 atoms): 623 to 2,088 s each on 16 vCPUs (AMD EPYC, Intel Xeon).", "rev-vdW-DF2 relaxation of a slab in our DFT code (90 atoms): 25 s on 16 vCPUs (AMD EPYC).", "rev-vdW-DF2 single point on a slab in our DFT code, with a search for lower electronic states, 3 runs (90 to 93 atoms): 28 to 482 s each on 16 vCPUs (AMD EPYC, Intel Xeon).", "r²SCAN+rVV10 single point on a slab in our DFT code, with a search for lower electronic states, 2 runs (90 to 93 atoms): 214 to 234 s each on 16 vCPUs (Intel Xeon).", "optB88-vdW single point on a slab in our DFT code, with a search for lower electronic states, 2 runs (90 to 93 atoms): 46 to 61 s each on 16 vCPUs (AMD EPYC, Intel Xeon).", "RPBE single point on a slab in our DFT code, with a search for lower electronic states, 2 runs (90 to 93 atoms): 50 to 79 s each on 16 vCPUs (Intel Xeon).", "searches for saddles and their ends with a learned potential, and not DFT (93 atoms): 26 s on one shared H100.", "rev-vdW-DF2 force constants of an adsorbate by finite differences in our DFT code (93 atoms): 794 s on 16 vCPUs (Intel Xeon)."]}